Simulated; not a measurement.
{"formula": "PdAuTeO6", "space_group": "C2/c", "property": "Bader charges", "method": {"name": "r²SCAN, with Bader's analysis of the density", "program": "our DFT code", "known_error": "In our tests on over 100 crystals, our DFT code's and VASP's mean charges of an element differed by 0.01 e in the median, and by about 0.3 e at most, in perchlorates, where our DFT code's match a calculation with all the electrons."}, "notes": ["A Bader charge is not an oxidation state: in a salt it's usually smaller, and in an alloy it also counts how the atoms share the space.", "Our own script averages the atoms' charges, and gives any maximum of the density on a bond between two like atoms of a non-metal or metalloid to those atoms.", "The values leave out spin–orbit coupling.", "The remaining notes are on the crystal's structure and ground state.", "r²SCAN can choose the wrong magnetic order, or give one to a crystal that really has none."], "caution": "The crystal's structure or ground state is in some doubt; see the notes after the results.", "structure": {"cell": {"a": 5.094, "b": 9.191, "c": 9.672, "beta": 94.94}, "sites": [["Pd", "4e", 0, 0.3735, 0.25], ["Au", "4a", 0, 0, 0], ["Te", "4e", 0, 0.7044, 0.25], ["O", "8f", 0.1571, 0.4592, 0.8616], ["O", "8f", 0.19, 0.1462, 0.8661], ["O", "8f", 0.2039, 0.2213, 0.357]], "relaxed_in": "r²SCAN", "starting_structure": "a calculated one from the Alexandria database"}, "values": {"mean_charges_e": {"Pd": 1.5, "Au": 1.16, "Te": 3.3, "O": -0.99}, "mean_basin_volumes_Å3": {"Pd": 11.1, "Au": 17.9, "Te": 9.1, "O": 12.5}}, "ground_state": {"method": "r²SCAN", "program": "our DFT code", "energy_above_hull_meV_per_atom": 55, "magnetic_order": "antiferromagnetic", "kind_of_order_is_decided_in_this_method": false}, "notes_on_the_results": {"notes": ["The remaining notes are on the crystal's structure and ground state.", "The crystal's relaxation began in space group P-31c with 18 atoms in the primitive cell, and didn't keep that symmetry.", "The magnetic order is undecided, since the states that were compared may fill their orbitals differently.", "Against the structure on which the magnetic orders were first compared, the lowest one's relaxation strains the crystal by up to 4.8% and shifts atoms by up to 0.40 Å.", "The ground state's band edges weren't searched for again with spin–orbit coupling, so its gap with that may be too wide.", "Without a U, the gap in r²SCAN of a compound with moments on an open d shell can be several times too narrow."]}, "run_times": {"this_property": ["Our DFT code, r²SCAN single point with Bader charges (36 atoms, 300 k-points, spin-polarised): 2.3 min on 16 vCPUs (AMD EPYC)."]}}